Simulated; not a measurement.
{"formula": "ScPd9Te2", "space_group": "P4/mmm", "property": "plasma frequency and Fermi velocity", "method": {"name": "r²SCAN", "program": "The DFT code and BoltzTraP2 26.3.1", "known_error": "In our tests on 28 metals, its plasma frequencies missed the measured ones by 13% in the median and were mostly too high, most of all in the magnets Fe and FeSn, at 1.7 and 2.6 times the measured."}, "notes": ["BoltzTraP2 interpolated the bands from 1683 irreducible k-points. The sums over the Fermi surface are at 300 K, without spin–orbit coupling. The plasma frequency is Drude's, unscreened. All electrons are taken to have one mean free path λ, which isn't calculated. Correlations that make electrons heavier are left out."], "structure": {"cell": {"a": 4.018, "c": 12.193}, "sites": [["Sc", "1a", 0, 0, 0], ["Pd", "1c", 0.5, 0.5, 0], ["Pd", "2e", 0, 0.5, 0.5], ["Pd", "2h", 0.5, 0.5, 0.3307], ["Pd", "4i", 0, 0.5, 0.1602], ["Te", "2g", 0, 0, 0.3318]], "relaxed_in": "r²SCAN", "starting_structure": "a calculated one from the Alexandria database"}, "values": {"plasma_frequency_eV": 3.18, "rms_fermi_velocity_1e5_m_per_s": 3.05, "resistivity_times_mean_free_path_1e-16_ohm_m2": 16.3, "lowest_plasma_frequency_eV": 2.05, "highest_plasma_frequency_eV": 3.61, "resistivity_times_mean_free_path_along_best_axis_1e-16_ohm_m2": 13.0, "resistivity_times_mean_free_path_along_worst_axis_1e-16_ohm_m2": 33.2}, "ground_state": {"method": "r²SCAN", "program": "dft", "energy_above_hull_meV_per_atom": 82, "magnetic_order": "none"}, "notes_on_the_results": {"notes": ["The plasma frequency is 3.61 eV in the ab plane and 2.05 along c, with a root mean square of 3.18. On their own k-mesh, these sums have 0.68 states per eV and atom at the Fermi level.", "The resistivity times λ is 13.0 × 10⁻¹⁶ Ω m² in the ab plane and 33.2 along c, with a harmonic mean of 16.3."]}, "run_times": {"this_property": ["r²SCAN single point with band energies (12 atoms, 256 k-points, bands at 50 k-points): 32 s on 4 vCPUs (Intel Xeon).", "r²SCAN single point with band energies, 9 runs (12 atoms, 256 k-points): from 7 s (bands at 115 k-points) to 51 s (bands at 320 k-points) on 16 vCPUs, summing to 4.3 min.", "BoltzTraP2, band interpolation and Boltzmann transport, 5 runs (12 atoms, 9 bands): from 2 s (50 irreducible k-points) to 19 s (1,683 irreducible k-points) on 4 vCPUs (AMD EPYC), summing to 33 s.", "Together these used 73 vCPU-minutes."]}}